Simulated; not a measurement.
{"formula": "Ca3LaP3", "space_group": "P2_13", "property": "infrared spectrum", "method": {"name": "r²SCAN, from the harmonic vibrations at Γ and the Born charges", "program": "dft", "known_error": "In our tests of r²SCAN on 200 measured infrared and Raman lines of 41 crystals, half of the frequencies were within 1.6% and nine in ten within 7%, soft ones worst, but no intensity was compared with a measurement."}, "notes": ["By symmetry, the optical modes are 7A + 7E, seen in Raman spectra alone; and 20T, seen in both Raman and infrared spectra.", "Only a few kinds of bond are examined in naming a mode's motion, so it may also stretch others.", "The lines are at their harmonic, transverse frequencies. Stability away from Γ wasn't calculated. Intensities are areas, averaged over directions and for a mole of the formula as it's written. A relative one has the largest as 100, and is null where symmetry forbids the line. Only the main shares of the kinetic energy are given.", "The remaining notes are on the crystal's structure and ground state.", "The gap in r²SCAN is typically 20 to 30% too narrow, by our tests."], "caution": "Some of these results are doubtful; see the notes after them.", "values": {"infrared_active_lines": 20, "strongest_line_cm-1": 232, "its_intensity_km_per_mol": 853, "total_intensity_km_per_mol": 5183, "highest_polar_longitudinal_frequency_cm-1": 328, "lines": [{"frequency_cm-1": 66, "symmetry": "E", "relative_intensity": null, "raman_active": true, "kinetic_energy": "La 72%, Ca 19%"}, {"frequency_cm-1": 72, "symmetry": "T", "relative_intensity": 0, "raman_active": true, "kinetic_energy": "La 70%, Ca 22%"}, {"frequency_cm-1": 83, "symmetry": "T", "relative_intensity": 0, "raman_active": true, "kinetic_energy": "La 73%, Ca 15%"}, {"frequency_cm-1": 85, "symmetry": "A", "relative_intensity": null, "raman_active": true, "kinetic_energy": "La 89%"}, {"frequency_cm-1": 95, "symmetry": "E", "relative_intensity": null, "raman_active": true, "kinetic_energy": "Ca 79%, P 21%"}, {"frequency_cm-1": 107, "symmetry": "T", "relative_intensity": 3, "raman_active": true, "kinetic_energy": "Ca 75%"}, {"frequency_cm-1": 119, "symmetry": "T", "relative_intensity": 2, "raman_active": true, "kinetic_energy": "Ca 66%, P 33%"}, {"frequency_cm-1": 128, "symmetry": "T", "relative_intensity": 83, "raman_active": true, "kinetic_energy": "P 40%, La 38%, Ca 23%"}, {"frequency_cm-1": 128, "symmetry": "A", "relative_intensity": null, "raman_active": true, "kinetic_energy": "Ca 87%"}, {"frequency_cm-1": 136, "symmetry": "T", "relative_intensity": 32, "raman_active": true, "kinetic_energy": "Ca 55%, P 29%, La 16%"}, {"frequency_cm-1": 140, "symmetry": "E", "relative_intensity": null, "raman_active": true, "kinetic_energy": "P 73%, Ca 21%", "motion": "stretches Ca–P"}, {"frequency_cm-1": 141, "symmetry": "A", "relative_intensity": null, "raman_active": true, "kinetic_energy": "Ca 93%"}, {"frequency_cm-1": 154, "symmetry": "T", "relative_intensity": 25, "raman_active": true, "kinetic_energy": "P 66%, Ca 26%", "motion": "stretches Ca–P"}, {"frequency_cm-1": 158, "symmetry": "T", "relative_intensity": 0, "raman_active": true, "kinetic_energy": "Ca 54%, P 45%", "motion": "stretches Ca–P"}, {"frequency_cm-1": 173, "symmetry": "T", "relative_intensity": 40, "raman_active": true, "kinetic_energy": "Ca 69%, P 25%"}, {"frequency_cm-1": 180, "symmetry": "A", "relative_intensity": null, "raman_active": true, "kinetic_energy": "Ca 68%, P 27%", "motion": "stretches Ca–P"}, {"frequency_cm-1": 187, "symmetry": "T", "relative_intensity": 45, "raman_active": true, "kinetic_energy": "Ca 79%, P 18%"}, {"frequency_cm-1": 189, "symmetry": "E", "relative_intensity": null, "raman_active": true, "kinetic_energy": "Ca 62%, P 26%"}, {"frequency_cm-1": 189, "symmetry": "T", "relative_intensity": 65, "raman_active": true, "kinetic_energy": "Ca 78%, P 20%", "motion": "stretches Ca–P"}, {"frequency_cm-1": 196, "symmetry": "A", "relative_intensity": null, "raman_active": true, "kinetic_energy": "P 74%, Ca 24%"}, {"frequency_cm-1": 202, "symmetry": "T", "relative_intensity": 4, "raman_active": true, "kinetic_energy": "Ca 58%, P 28%"}, {"frequency_cm-1": 212, "symmetry": "T", "relative_intensity": 1, "raman_active": true, "kinetic_energy": "Ca 74%, P 21%"}, {"frequency_cm-1": 217, "symmetry": "T", "relative_intensity": 31, "raman_active": true, "kinetic_energy": "Ca 75%, P 20%"}, {"frequency_cm-1": 226, "symmetry": "E", "relative_intensity": null, "raman_active": true, "kinetic_energy": "Ca 69%, P 25%"}, {"frequency_cm-1": 232, "symmetry": "T", "relative_intensity": 100, "raman_active": true, "kinetic_energy": "P 61%, Ca 38%", "motion": "stretches Ca–P"}, {"frequency_cm-1": 235, "symmetry": "E", "relative_intensity": null, "raman_active": true, "kinetic_energy": "P 61%, Ca 38%", "motion": "stretches Ca–P"}, {"frequency_cm-1": 249, "symmetry": "A", "relative_intensity": null, "raman_active": true, "kinetic_energy": "P 86%", "motion": "stretches Ca–P"}, {"frequency_cm-1": 257, "symmetry": "T", "relative_intensity": 93, "raman_active": true, "kinetic_energy": "P 85%", "motion": "stretches Ca–P and La–P"}, {"frequency_cm-1": 259, "symmetry": "T", "relative_intensity": 17, "raman_active": true, "kinetic_energy": "P 88%", "motion": "stretches Ca–P"}, {"frequency_cm-1": 260, "symmetry": "E", "relative_intensity": null, "raman_active": true, "kinetic_energy": "P 85%", "motion": "stretches La–P and Ca–P"}, {"frequency_cm-1": 263, "symmetry": "T", "relative_intensity": 7, "raman_active": true, "kinetic_energy": "P 81%, Ca 16%", "motion": "stretches Ca–P"}, {"frequency_cm-1": 269, "symmetry": "A", "relative_intensity": null, "raman_active": true, "kinetic_energy": "P 92%", "motion": "stretches La–P and Ca–P"}, {"frequency_cm-1": 278, "symmetry": "T", "relative_intensity": 50, "raman_active": true, "kinetic_energy": "P 89%"}, {"frequency_cm-1": 300, "symmetry": "T", "relative_intensity": 8, "raman_active": true, "kinetic_energy": "P 91%", "motion": "stretches La–P and Ca–P"}]}, "structure": {"cell": {"a": 8.844}, "sites": [["Ca", "4a", 0.0648, 0.0648, 0.0648], ["Ca", "4a", 0.5688, 0.5688, 0.5688], ["Ca", "4a", 0.8123, 0.8123, 0.8123], ["La", "4a", 0.3151, 0.3151, 0.3151], ["P", "12b", 0.0002, 0.2501, 0.3761]], "relaxed_in": "r²SCAN", "starting_structure": "a calculated one from the Alexandria database"}, "ground_state": {"method": "r²SCAN", "program": "dft", "energy_above_hull_meV_per_atom": 0, "magnetic_order": "none"}, "notes_on_the_results": {"notes": ["The second strongest line, at 257 cm⁻¹, is 93% as strong as the strongest, so a small error could make them change places.", "The Born charges, as means over directions and each element's atoms, are 2.25 for Ca, 4.01 for La and −3.58 for P. A flat surface's strongest phonon polariton, at which the permittivity is −1, lies at 321 cm⁻¹, and most of its motion is that of lines of higher frequency than the one at 232 cm⁻¹."]}, "run_times": {"this_property": ["r²SCAN DFPT Γ-point phonons, permittivity and Born charges with their ground state (28 atoms, 3×3×3 k-mesh, further k-points of its own for the field's response): 2.5 min on 16 vCPUs (Intel Xeon)."]}}